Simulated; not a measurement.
{"formula": "Ca16Mg12Zn", "space_group": "Cm", "property": "orbital make-up of the electronic states", "method": {"name": "r²SCAN, with Löwdin's projections of the states", "program": "our DFT code", "known_error": "In our tests on 61 crystals, our DFT code and VASP agreed within 0.05 eV on a centre and 1 point on a share nine times in ten, but another choice of orbitals often changes a share by 10 to 60% of itself, and typically moves a centre by 0.1 eV, or by 0.3 for an early metal's d and 0.7 for a metal's p."}, "notes": ["Our DFT code projects the states on free atoms' orbitals, made orthogonal by Löwdin's method, and our own script averages over energy, so counts and shares are approximate.", "A shell's centre is the mean energy of the middle 80% of its filled states, over all its element's atoms, and its marks are the means around their 10% and 90% points. Its count includes its share of the bonds, so a formally empty shell has one too.", "In our tests against measurement (in arXiv:1505.05245 and arXiv:2007.11150), r²SCAN put the d states of Zn and Cd 1.6 to 3.2 eV too high.", "Energies are from the Fermi level, and states are counted down to −17 eV. A shell may have gaps between its marks, so its centre is a mean and needn't be a level. Weight in a distant band can pull a mark far out, and the centre too.", "Densities of states are of both spins, and are converged to about 5%, except beside narrow peaks and in dips. Those at the Fermi level are averaged over about 0.1 eV, so beside a steep edge they take in its tail.", "The empty d shell of Ca is projected on for the shares, and not for the counts.", "The d shell of Ca is wide enough to take in part of the neighbours' states, so its weight at the Fermi level can be too high."], "caution": "Some of these results are doubtful; see the notes after them.", "values": {"filled_shells": {"Zn 3d": {"electrons_per_atom": 10.0, "centre_eV": -7.05, "lower_mark_eV": -7.1, "upper_mark_eV": -7.0}}, "states_at_the_fermi_level_per_eV_per_atom": 0.79, "mean_states_per_eV_per_atom_in_ranges_from_the_fermi_level": {"−1.5 to 0 eV": 0.6, "−0.3 to 0 eV": 0.71, "0 to 0.3 eV": 0.85, "0 to 1.5 eV": 0.96}, "shares_at_the_fermi_level_percent": {"Ca 3d": 56, "the rest": 44}, "states_at_the_fermi_level_per_eV_per_atom_of_its_element": {"Ca 3d": 0.8, "Zn 3d": 0.004}}, "structure": {"cell": {"a": 12.338, "b": 17.118, "c": 10.706, "beta": 124.03}, "sites": [["Ca", "2a", 0, 0, 0], ["Ca", "2a", 0.0139, 0, 0.3514], ["Ca", "2a", 0.2994, 0, 0.0359], ["Ca", "2a", 0.4028, 0, 0.6595], ["Ca", "4b", 0.0278, 0.3023, 0.6513], ["Ca", "4b", 0.0518, 0.3845, 0.362], ["Ca", "4b", 0.2072, 0.2053, 0.0224], ["Ca", "4b", 0.3261, 0.3244, 0.3425], ["Ca", "4b", 0.3529, 0.3453, 0.749], ["Ca", "4b", 0.4446, 0.1486, 0.9332], ["Mg", "2a", 0.6504, 0, 0.1665], ["Mg", "2a", 0.8375, 0, 0.5373], ["Mg", "4b", 0.102, 0.0942, 0.6958], ["Mg", "4b", 0.1901, 0.1872, 0.5143], ["Mg", "4b", 0.2335, 0.4104, 0.9717], ["Mg", "4b", 0.2596, 0.0945, 0.3176], ["Mg", "4b", 0.5001, 0.3114, 0.1583], ["Zn", "2a", 0.6824, 0, 0.689]], "relaxed_in": "r²SCAN", "starting_structure": "a calculated one from the Alexandria database"}, "ground_state": {"method": "r²SCAN", "program": "our DFT code", "energy_above_hull_meV_per_atom": 63, "magnetic_order": "none"}, "notes_on_the_results": {"notes": ["Within 1.5 eV of the Fermi level the density of states, per eV and atom and averaged over about 0.1 eV, is highest (1.13) at +1.00 eV. Within 1.5 eV of the Fermi level it is lowest (0.43) at −1.45 eV.", "The rest of the states lies in shells that aren't named, such as most elements' outer s, or in no orbital, as between the atoms. At the Fermi level it is so large that the named shells are a poor description. Most metals' empty p shells aren't projected on, so their neighbours' counts and shares take in part of that weight."]}, "run_times": {"this_property": ["Our DFT code, r²SCAN single point with density of states, 2 runs (29 atoms, 4×4×4 k-mesh, 8×8×8 k-mesh for the density of states): 14 to 16 min each on 16 vCPUs (Intel Xeon).", "Of these, the runs added for the analysis of the shells (methods run: r²SCAN) used 4.3 vCPU-hours.", "Of these, the runs added for the analysis of the Fermi level (methods run: r²SCAN) used 3.7 vCPU-hours.", "A calculation may also rest on runs that weren't added for it."]}}